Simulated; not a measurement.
{"formula": "Hg2TcF5", "space_group": "C2/m", "property": "Bader charges", "method": {"name": "r²SCAN+rVV10, with Bader's analysis of the density", "program": "our DFT code", "known_error": "In our tests on over 100 crystals, our DFT code's and VASP's mean charges of an element differed by 0.01 e in the median, and by about 0.3 e at most, in perchlorates, where our DFT code's match a calculation with all the electrons."}, "notes": ["A Bader charge is not an oxidation state: in a salt it's usually smaller, and in an alloy it also counts how the atoms share the space.", "Our own script averages the atoms' charges, and gives any maximum of the density on a bond between two like atoms of a non-metal or metalloid to those atoms.", "Electrons between the atoms, as in an electride, count as an atom's unless the density has a maximum there.", "The values leave out spin–orbit coupling.", "The remaining notes are on the crystal's structure and ground state.", "Without a U, r²SCAN+rVV10 can turn an insulating oxide or halide with moments into a metal.", "r²SCAN+rVV10 can give a metal moments that are too large, or that the real one lacks, and can choose the wrong order."], "caution": "The crystal's structure or ground state is in some doubt; see the notes after the results.", "values": {"mean_charges_e": {"Hg": 0.52, "Tc": 2.32, "F": -0.67}, "mean_basin_volumes_Å3": {"Hg": 27.0, "Tc": 11.1, "F": 14.8}}, "structure": {"cell": {"a": 4.169, "b": 12.033, "c": 5.848, "beta": 108.57}, "sites": [["Hg", "4g", 0, 0.3195, 0], ["Tc", "2c", 0, 0, 0.5], ["F", "2d", 0, 0.5, 0.5], ["F", "4h", 0, 0.1589, 0.5], ["F", "4i", 0.1848, 0, 0.8506]], "relaxed_in": "r²SCAN+rVV10", "starting_structure": "a calculated one from the Alexandria database"}, "ground_state": {"method": "r²SCAN+rVV10", "program": "our DFT code", "energy_above_hull_meV_per_atom": 60, "magnetic_order": "ferromagnetic", "kind_of_order_is_decided_in_this_method": false}, "notes_on_the_results": {"notes": ["The remaining notes are on the crystal's structure and ground state.", "The crystal's relaxation began in space group Cm with 8 atoms in the primitive cell, and ended within 0.03 Å of the higher symmetry of space group C2/m.", "The crystal's strongest bonds, judged by their lengths, formed chains before its relaxation, and now form a three-dimensional network.", "The magnetic order is undecided, since the lowest states are too close to rank with confidence."]}, "run_times": {"this_property": ["Our DFT code, r²SCAN+rVV10 single point with Bader charges (8 atoms, 648 k-points, spin-polarised): 25 s on 16 vCPUs (AMD EPYC)."]}}